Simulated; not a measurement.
{"formula": "YAg4Al8", "space_group": "I4/mmm", "property": "optical response and colour of a metal", "method": {"name": "r²SCAN", "program": "dft", "known_error": "In our tests on 21 metals, its reflectance near 633 nm missed the measured one by 4 percentage points in the median, but by 19 to 28 in copper, TiN and AuAl₂, and in an earlier test by 38 in VN."}, "notes": ["The spectrum is that of independent particles, without local fields or spin–orbit coupling. The free electrons' damping isn't calculated, but taken as 0.1 eV. The transitions between bands are smeared by 0.1 eV, and their lifetimes, which would smooth peaks and dips, are left out.", "A reflectance is a flat surface's at normal incidence, and the colour is that of its mirror reflection in daylight. They and ε are means over polarisations. The film is free-standing and has that mean ε, and the sunlight is AM1.5G. The sphere is far smaller than the wavelength, and a value for a range is a mean over photon energy. The dip is the lowest clear local minimum from 390 to 750 nm, and its place is only rough.", "r²SCAN puts the filled d bands of Ag too high, so any transitions from them begin too low, in a true metal by some tenths of an eV.", "The lowest plasmon is taken as the first energy at which ε₁ rises through zero with an ε₂ under 2, or under 5 if that zero is sharp. The strongest peak of energy loss can lie far higher. Over 8 eV ε₁ often grazes zero, so the plasmon can be many eV wide, and another zero could have counted. Its energy hasn't been tested against measurement."], "structure": {"cell": {"a": 9.089, "c": 5.459}, "sites": [["Y", "2a", 0, 0, 0], ["Ag", "8f", 0.25, 0.25, 0.25], ["Al", "8i", 0.3538, 0, 0], ["Al", "8j", 0.2836, 0.5, 0]], "relaxed_in": "r²SCAN", "starting_structure": "a guess, made by putting other elements into another crystal's structure, and relaxing or resizing it with learned potentials"}, "values": {"unscreened_plasma_energy_of_free_electrons_eV": 4.56, "least_unscreened_plasma_energy_over_polarisations_eV": 4.44, "polarisation_of_plasmon_and_onset": "none, as they are those of the mean ε", "lowest_plasmon_eV": 14.18, "interband_onset_eV": null, "reflectance_percent": {"450 nm": 68, "550 nm": 66, "633 nm": 64, "650 nm": 64}, "permittivity_at_633_nm": {"ε1": -4.2, "ε2": 35}, "dip_in_reflectance": {"wavelength_nm": 660, "reflectance_percent": 64}, "interband_ε2": {"0.5 eV": 79, "0.75 eV": 60, "1 eV": 49, "1.25 eV": 44, "1.5 eV": 37, "2 eV": 35, "3 eV": 20, "5 eV": 4.1}, "plasmonic_quality_−ε1/ε2_at_633_nm": 0.12, "colour_CIELAB": {"L*": 85, "a*": 0, "b*": -2, "C*": 2}, "sunlight_absorbed_by_an_opaque_piece_percent": 32, "daylight_through_a_10_nm_film_percent": 12, "width_of_hyperbolic_range_eV": 0.0, "absorption_of_a_small_sphere_in_water_um2_per_um3": {"400 to 700 nm": 9.0, "700 to 1350 nm": 3.5}, "mean_interband_ε2_from_800_to_2500_nm": 52}, "ground_state": {"method": "r²SCAN", "program": "dft", "energy_above_hull_meV_per_atom": 25, "magnetic_order": "none"}, "notes_on_the_results": {"notes": ["The free electrons' plasma energy is 4.56 eV (4.4 across c and 4.8 along c). With the transitions between bands, the lowest plasmon lies at 14.18 eV, where the mean ε₁ rises through zero and ε₂, with the free electrons' part, is 0.71.", "The mean ε₂ of the transitions between bands is already over 1 at 0.3 eV, the lowest energy that is looked at, so no onset is given. A clear window, in which it stays under 1 just above the plasmon, is looked for only where the plasmon lies under 5 eV.", "At 633 nm, depending on the polarisation, it reflects 63% across c and 67% along c, a contrast of 3 points by the unrounded values.", "The absorption of a small sphere of it in water has no strong, clear peak between 0.5 and 5 eV, but rises to 90 μm² per μm³ by 5 eV. The sphere's plasmon needs ε₁ near −3.5 and a small ε₂.", "From 1.56 eV to 1.64 eV, ε₁ is negative for one polarisation and positive for another. But to count as hyperbolic it has to be larger in size than ε₂ in both, and no such range is 0.05 eV wide. Within that stretch it comes nearest at 1.60 eV, where ε is 0.20 + 35i across c and −9.7 + 41i along c."]}, "run_times": {"this_property": ["r²SCAN single point with independent-particle optics (13 atoms, 256 k-points, 128-point k-mesh for the optics, 129 bands, k·p interpolation between the k-points): 93 s on 4 vCPUs (AMD EPYC)."]}}